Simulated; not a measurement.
{"formula": "Zr3N4", "space_group": "Pnma", "property": "surface energy and band edges", "of": {"face": "(1 0 1)", "terminations": ["half a plane of Zr, with ZrN at 0.54 Å beneath it as cut", "half a plane of Zr, with N at 0.50 Å beneath it as cut"]}, "method": {"name": "r²SCAN on a slab", "program": "dft"}, "notes": ["The cut leaves half of one plane on each side, and a face that ends in a whole plane can have very different values.", "The cut breaks 21.9 Zr–N (2.08 to 2.73 Å) bonds per nm², for the two new faces together.", "The slab's two sides differ, so its energy and stress are their means, and any pair of numbers is in the order of the terminations.", "The slab is bare and stoichiometric. A learned potential (PET-OMat) chose its cut.", "The remaining notes are on the crystal's structure and ground state.", "The gap in r²SCAN is typically 20 to 30% too narrow, by our tests."], "caution": "Some of these results are doubtful; see the notes after them.", "structure": {"cell": {"a": 9.798, "b": 3.282, "c": 10.818}, "sites": [["Zr", "4c", 0.0691, 0.25, 0.1249], ["Zr", "4c", 0.1069, 0.25, 0.5936], ["Zr", "4c", 0.2308, 0.25, 0.8529], ["N", "4c", 0.0059, 0.25, 0.7745], ["N", "4c", 0.2625, 0.25, 0.2151], ["N", "4c", 0.3568, 0.25, 0.4818], ["N", "4c", 0.397, 0.25, 0.9723]], "relaxed_in": "r²SCAN", "starting_structure": "a calculated one from the Materials Project", "slab": {"atoms": 168, "thickness_A": 21.8, "surface_cell": {"a": 6.56, "b": 14.6, "gamma": 90.0}}}, "values": {"mean_surface_energy_J_per_m2": null, "ionisation_energy_eV": null, "electron_affinity_eV": null}, "ground_state": {"method": "r²SCAN", "program": "dft", "energy_above_hull_meV_per_atom": 0, "magnetic_order": "none"}, "notes_on_the_results": {"notes": ["As cut, the slab has an electric field inside, from a polar cut or from charge that passes between its sides, and it wasn't relaxed. Another termination of this face needn't have one. Such a field tilts a slab's levels, and makes its energy depend on its thickness. So its figures are unreliable, and none is given as a value."], "on_the_method": {"known_error": "None applies, since it gives no value."}}, "run_times": {"this_property": ["The learned potential PET-OMat, first guess at the structure, which DFT may not use (28 atoms): 11 s on 4 vCPUs (AMD EPYC).", "The learned potential PET-OMat, screening and relaxations of candidate slabs, 3 runs (at most 128 atoms): from 71 s (1 face) to 7.0 min (14 faces) on 16 vCPUs (Intel Xeon), summing to 10 min.", "r²SCAN relaxation in a fixed cell, 6 runs (cell with vacuum): from 64 s (28 atoms, 10 k-points, 7 steps) to 6.6 min (84 atoms, 10 k-points, 7 steps) on 16 vCPUs (AMD EPYC), summing to 21 min.", "r²SCAN single point, 13 runs: from 6 s (28 atoms, 108 k-points) to 18 min (168 atoms, 8 k-points, cell with vacuum) on 16 vCPUs (AMD EPYC), summing to 37 min.", "r²SCAN single point, 6 runs: from 10 s (28 atoms, 42 k-points) to 51 s (56 atoms, 8 k-points, cell with vacuum) on 4 vCPUs (AMD EPYC), summing to 2.3 min.", "r²SCAN single point (168 atoms, 36 k-points, cell with vacuum): 15 min on 32 vCPUs (AMD EPYC).", "r²SCAN single point with band energies, 3 runs (bands at 23 k-points, cell with vacuum): from 3.3 min (84 atoms, 18 k-points) to 5.3 min (84 atoms, 14 k-points) on 16 vCPUs, summing to 12 min.", "r²SCAN single point with band energies, 2 runs (28 atoms, bands at 1 k-point): 13 s (48 k-points) and 29 s (24 k-points) on 4 vCPUs (AMD EPYC).", "HSE06 single point with band energies (28 atoms, 48 k-points, bands at 1 k-point): 3.1 min on 16 vCPUs (Intel Xeon).", "HSE06 single point, 3 runs (cell with vacuum): from 3.3 min (28 atoms, 10 k-points) to 48 min (56 atoms, 10 k-points) on 16 vCPUs (AMD EPYC), summing to 67 min.", "Together these used 48 vCPU-hours.", "These runs were for 5 cuts of its faces together."]}}